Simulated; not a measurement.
{"formula": "Hf2ZrPt4Sb4", "space_group": "I-42m", "property": "point defect", "of": {"defect": "Ge on Sb's site", "site": ["Sb", "4e", 0, 0, 0.2662]}, "method": {"name": "HSE06 supercell at one k-point, with the atoms held where r²SCAN left them after a search in PBEsol, and corrected for its size", "program": "VASP 6.6.1, with our DFT code for the band gap and the permittivities, and pydefect 0.10.1 for the correction"}, "notes": ["Charges from +1 to −1 were calculated, in a supercell of 55 atoms whose images lie 11.8 Å apart. There, at one mean-value k-point, away from Γ, VASP relaxed nine defect structures with PBEsol, and then, with r²SCAN, the best at each charge that the defect held. A relaxation stops, often at its first step in the second functional, once it is predicted to gain under 4 meV more in the first or 8 meV in the second, and that gain is counted. One that runs out of steps may have up to 50 meV left. The size correction (after Kumagai and Oba) uses a static permittivity of 17.8 to 18.4 by axis. Of two sites it is on the one that is lowest at a charge of −1, by 0.37 eV in PBEsol. Its other charges were started only there, and on another site its levels may differ.", "This method can miss carriers that trap themselves on low-spin Co in its oxides, so it may miss one on Pt here, and a shallow level may in truth be deep.", "Only the nearest neighbours are listed, so longer bonds may be left out.", "A shallow level's depth isn't the hybrid's own, since the model takes its mass and permittivity from the study in r²SCAN.", "The remaining notes are on the crystal's structure and ground state.", "The gap in r²SCAN is typically 20 to 30% too narrow, by our tests.", "With spin–orbit coupling a gap in r²SCAN is usually too narrow, so it needn't be nearer the real one than the gap without."], "caution": "Some of these results are doubtful; see the notes after them.", "structure": {"cell": {"a": 6.371, "c": 12.482}, "sites": [["Hf", "4d", 0, 0.5, 0.25], ["Zr", "2a", 0, 0, 0], ["Pt", "8i", 0.2358, 0.2358, 0.1321], ["Sb", "4c", 0, 0.5, 0], ["Sb", "4e", 0, 0, 0.2662]], "relaxed_in": "r²SCAN", "starting_structure": "a calculated one from the Open Quantum Materials Database"}, "values": {"host_band_gap_eV": 1.47, "stable_charges": [0, -1], "transition_levels": [{"charges": "0/-1", "above_valence_band_eV": 0.02, "below_conduction_band_eV": 1.45, "kind": "shallow acceptor"}]}, "ground_state": {"method": "r²SCAN", "program": "our DFT code", "energy_above_hull_meV_per_atom": 0, "magnetic_order": "none"}, "notes_on_the_results": {"notes": ["VASP then ran HSE06 on two of the defect's structures and on the perfect cell, with the atoms held. Those are the states that were stable in r²SCAN or might become so, and the hybrid hasn't tested any other charge. The valence-band top is the perfect cell's highest level, moved by r²SCAN's step from its k-point to the true top, and the gap of 1.5 eV is HSE06's by our DFT code. These values leave out spin–orbit coupling, which narrows the ground state's gap by 0.15 eV.", "As the Fermi level rises through the gap, the defect's charge goes from 0 to −1. (0/−1) is shallow: no deeper state of its hole was found, and a hydrogen-like model with a calculated band mass of 0.49 free-electron masses binds it by roughly 0.02 eV. No positive state was found to be stable in the gap.", "Counting from the valence-band top, the study from r²SCAN's energies, in the same gap, has (0/−1) shallow, about 0.02 eV from the valence-band top by a hydrogen-like model.", "At a charge of −1, it has 4 Pt at 2.65 Å and 4 Hf at 3.13 Å, where Sb had 4 Pt at 2.70 Å and 4 Hf at 3.19 Å.", "In HSE06 some of the charge is in a band at a charge of 0, so that state is left out.", "These further numbers aren't settled. A state at a charge of 0 isn't counted, since some of the charge is in a band. If it is counted, then by HSE06's own states, at 0 and −1, (0/−1) lies 0.07 eV above the valence-band top. The energy of so spread a hole depends on the cell. At its one k-point, the perfect crystal's highest filled level lies 0.24 eV below the valence-band top, and the hole gains up to 0.10 eV by exchange with itself."], "on_the_method": {"known_error": "Only two deep acceptors' levels were checked, which were 0.06 and 0.13 eV deeper than measured."}}, "run_times": {"this_property": ["Our DFT code, r²SCAN single point (11 atoms, 36 k-points): 18 s on 4 vCPUs (Intel Xeon).", "Our DFT code, HSE06 single point with band energies (11 atoms, 75 k-points, bands at 5 k-points): 4.5 min on 16 vCPUs (Intel Xeon).", "Our DFT code, r²SCAN single point with band energies (11 atoms, 75 k-points, bands at 4 k-points): 11 s on 4 vCPUs (Intel Xeon).", "Our DFT code, r²SCAN DFPT Γ-point phonons, permittivity and Born charges with their ground state (11 atoms, 75 k-points, further k-points of its own for the field's response): 86 s on 16 vCPUs (AMD EPYC).", "pydefect, finite-size charge corrections, 9 runs: 2 s each on 4 vCPUs (AMD EPYC), summing to 18 s.", "Its runs, timed or not, include those on the perfect crystal, and the semilocal search for the defect's structures."]}}